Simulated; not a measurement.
{"series": "the Al 2p line of Al that is bonded to four O and one Sn at an interface, from that of the amorphous Al₂O₃ there, by the stack", "what_changes": "the stack, and the atom's own place and strain", "about": "These values are gathered from the members' own records, and the series may have further members that aren't given here. A pair of members is compared in the methods that have both. The methods disagree on it if two put it in opposite orders, each by more than any stated margin, and it's otherwise too close to tell if one is within that margin. Signs are counted likewise. A percentage is null where the mean size is within the margin. Agreement between methods doesn't show that they're right.", "quantities": [{"quantity": "its shift, in eV", "methods_and_checks": ["XPS binding energies by ΔSCF in VASP 6.6.1, with plane waves to 420 eV and PAW potentials, in the screened hybrid HSE06, the meta-GGA r²SCAN and the GGA PBEsol, each self-consistent. A binding energy is the total energy with one core electron taken from one atom, less the ground state's, with the atoms held. The valence electrons relax about the hole. The hole is spherical and has no spin, and the other core electrons are frozen, so there are no multiplets, spin–orbit splittings, satellites or widths. The structures were relaxed beforehand in our DFT code's HSE06 with D3(BJ). The runs have the one k-point (¼, ¼, ¼). The electron leaves the cell, and the hole's periodic images are removed by this study's own solution of Komsa and Pasquarello's model, with the layers' calculated optical permittivities. That leaves a lone hole at its nearest interface, with the thick layer on each side going on for ever, and with any layer of under 8.5 Å between them as it is. No layer has free carriers. Each binding energy is calculated as a difference from the same line in a gas, and put on an absolute scale by the measured Al 2p at 79.33 eV in Al(C₅H₇O₂)₃ (as given in Schaaf, Lawrence Berkeley Laboratory preprint LBL-4176, 1975, on an old scale that is probably about 0.2 eV low). A shift uses no measured value. The valence edge of SnO is its bulk's, at the layer's middle in the clean stack, in each functional's own bands, and a crystal's includes spin–orbit coupling. Its distance from this cell's last filled level is our DFT code's, with r²SCAN's for PBEsol. A measurement from the Fermi level is higher by that level's height over the edge. Against measurements, this study's HSE06 values (r²SCAN's at metals) were off on average by 0.32 eV (28.4%) in 55 shifts of atoms at interfaces or defects (with the right sign in 50 of the 51 of 0.3 eV or more), 0.33 eV (12.1%) in 16 shifts between layers (with the right sign in 16 of the 16 of 0.3 eV or more) and 0.42 eV (42% of a typical shift of 1 eV) in 38 lines counted from another element's or from a metal's Fermi level. Our marks are 25% with nine right signs in ten for each of the first two groups, and 0.5 eV for the third. By those, the first misses. Without GeO₂'s values, whose miss led us to change Ge's PAW file, the first group was 0.29 eV (26.6%) off, and the first misses. 49 more measured values have no calculated one. A measured peak's assignment to a bonding is itself often inferred, and some were measured on another shell, as Ga's and Ge's 3d. As a test of the frozen core, HSE06's shifts between gas molecules were set against all-electron ΔSCF in PySCF: Al 2p was, on average over 2 shifts, 0.15 eV (12%) off. Each value is one atom's, in one small model, and atoms of one bonding differ by a few tenths of an eV in a glass. The core is frozen but for the hole."], "members": [{"member": "Al124 in a stack of amorphous Al₂O₃ on SnO(001), 0.6 Å into the amorphous Al₂O₃ from interface 1", "HSE06": 0.11, "r²SCAN": 0.09, "PBEsol": 0.07}, {"member": "Al129 in a stack of amorphous Al₂O₃ on SnO(001), 0.8 Å into the amorphous Al₂O₃ from interface 2", "HSE06": -0.84, "r²SCAN": -0.86, "PBEsol": -0.82}], "agreement": {"margin": 0.1, "all methods": {"on_each_member's_sign": {"agree": 1, "disagree": 0, "too_close_to_tell": 1}, "on_each_pair's_order": {"agree": 1, "disagree": 0}}, "r²SCAN against HSE06": {"on_each_member's_sign": {"agree": 1, "disagree": 0, "too_close_to_tell": 1}, "on_each_pair's_order": {"agree": 1, "disagree": 0}, "mean_difference": -0.02, "mean_absolute_difference_as_percent_of_the_mean_size": 4.2, "mean_absolute_difference_in_changes_between_members_as_percent_of_their_mean_size": 0.0}, "PBEsol against HSE06": {"on_each_member's_sign": {"agree": 1, "disagree": 0, "too_close_to_tell": 1}, "on_each_pair's_order": {"agree": 1, "disagree": 0}, "mean_difference": -0.01, "mean_absolute_difference_as_percent_of_the_mean_size": 6.3, "mean_absolute_difference_in_changes_between_members_as_percent_of_their_mean_size": 6.3}}}]}